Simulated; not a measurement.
{"formula": "CaLaAl2Si2", "space_group": "P-3m1", "property": "Bader charges", "method": {"name": "r²SCAN, with Bader's analysis of the density", "program": "our DFT code", "known_error": "In our tests on over 100 crystals, our DFT code's and VASP's mean charges of an element differed by 0.01 e in the median, and by about 0.3 e at most, in perchlorates, where our DFT code's match a calculation with all the electrons."}, "notes": ["A Bader charge is not an oxidation state: in a salt it's usually smaller, and in an alloy it also counts how the atoms share the space.", "Our own script averages the atoms' charges, and gives any maximum of the density on a bond between two like atoms of a non-metal or metalloid to those atoms.", "Electrons between the atoms, as in an electride, count as an atom's unless the density has a maximum there."], "values": {"mean_charges_e": {"Ca": 1.35, "La": 1.33, "Al": 1.17, "Si": -2.51}, "mean_basin_volumes_Å3": {"Ca": 14.7, "La": 24.3, "Al": 13.3, "Si": 35.4}}, "structure": {"cell": {"a": 4.2, "c": 8.94}, "sites": [["Ca", "1a", 0, 0, 0], ["La", "1b", 0, 0, 0.5], ["Al", "2d", "1/3", "2/3", 0.2503], ["Si", "2d", "1/3", "2/3", 0.7621]], "relaxed_in": "r²SCAN", "starting_structure": "a calculated one from the Alexandria database"}, "ground_state": {"method": "r²SCAN", "program": "our DFT code", "energy_above_hull_meV_per_atom": 34, "magnetic_order": "none"}, "run_times": {"this_property": ["Our DFT code, r²SCAN single point with Bader charges (6 atoms, 882 k-points): 16 s on 4 vCPUs (AMD EPYC)."]}}